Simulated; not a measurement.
{"material": "amorphous SiO₂/largely crystalline HfO₂ with an oxide layer of Ce", "family": "dipole layers between amorphous silica and largely crystalline hafnia", "design": {"dopant": "Ce", "codopant": null, "share": 50}, "added_cations_1e14_per_cm2": {"Ce": 7.26}, "method": "Learned potentials made this structure. NEP89 quenched the two films, and PET-MAD relaxed them, and then, with every mass set to 25 u, melted the middle of the stack at 5000 K, held it at 3200 K for 4.5 ps, cooled it to 1400 K in 9 ps and then to 100 K, and relaxed it. r²SCAN in our DFT code at 500 eV (PAW, Γ point, dipole correction) then relaxed it for up to 12 steps, towards 0.12 eV/Å. Atoms tagged 0 stayed where the potentials put them, and those tagged 2 moved as one body. The undoped stacks' and crystalline oxides' values were calculated beforehand in our DFT code, with the same PAW files. A threshold shift is the vacuum step of a blank, which is the same stack with a layer of HfO₂, less this stack's.", "check_against_measurements": {"summary": "This method missed its check against measured shifts twice. At first, against the stack with no layer, only three of La, Al, Y, Mg and Sc had the right sign, where four were asked. The blank was brought in after that, and Ti, Ta, Sr and three lanthanides were tried, the last with Y standing in for them in the melt. Differences between layers were then 0.32 V off (root mean square), where 0.25 was allowed and predicting no change gives 0.44. Against the blank, ten of the 11 shifts were too negative, and two of the three measured as positive weren't reproduced. The most negative shift was about twice the largest reported for it, and for the four new elements with negative measured shifts, differences were no better than predicting none. So the check supports a large change's direction, and not its size. Most measured doses are unknown, and two values are inferred from abstracts. The other elements, and the gap, thickness and energy, are unchecked.", "properties": {"threshold shift": {"bar": "missed, with differences between layers 0.32 V off, where 0.25 was allowed and predicting no change gives 0.44, and two of three measured positive shifts not reproduced", "least_change_taken_as_resolved": "0.75 V"}}}, "limits": "There is no silicon channel, gate metal or fixed charge, and the layer was put at the interface by hand. The potentials have no explicit long-range electrostatics. PET-MAD's energies favour large dipoles more than r²SCAN's do, so it probably exaggerates differences between layers. The slab's free faces can set its gap. The melt's height is fixed by an assumed volume for each oxide, which the added thickness mostly repeats.", "zero_of_the_shifts": "The blank only adds HfO₂ to HfO₂, which should shift nothing, yet its vacuum step lies 0.26 ± 0.05 V from that of the stack with no layer, for an unknown cause. So the zero of these shifts is unsure by about that much, and those from the blank were mostly more negative than the measured ones.", "cells": 124, "threshold_shift_V": {"mean": -0.481, "standard_error": 0.057}, "added_thickness_angstrom": {"mean": 2.979, "standard_error": 0.022}, "slab_gap_r2SCAN_plus_HSE06_opening_eV": {"mean": 2.709, "standard_error": 0.039}, "energy_per_cation_from_crystalline_oxide_eV": {"mean": 0.513, "standard_error": 0.036}, "single_cells_shifts_V": [0.16, -0.51, 0.14, -1.04, 0.11, 0.32, -0.22, -1.4, -1.52, -1.4, -0.48, -0.41, -0.58, -0.14, -0.22, -1.36, -0.95, 0.07, -0.46, -1.01, 0.31, -1.49, 0.37, -0.31, -0.29, -0.52, -0.84, -0.05, -0.11, -1.63, -1.48, 0.22, 0.29, 0.51, -0.64, 0.44, -1.02, 0.22, -0.86, -1.01, -0.51, -0.43, -0.31, 0.23, -0.91, 1.03, -0.11, -0.47, -0.08, -0.56, -0.59, -1.05, -0.95, -0.57, -0.45, -0.24, -0.28, -0.97, 0.24, -0.67, -0.75, -0.7, 1.1, -0.51, -0.44, 0.37, -0.5, -0.76, 1.31, -0.48, -0.76, -1.12, -0.99, -0.99, -1.21, -0.64, -0.19, 0.39, -1.22, -0.45, -0.51, -1.16, -2.09, 0.5, -0.13, -1.42, -1.45, -0.58, -1.05, -0.81, -0.04, 0.16, -1.18, -0.69, 0.58, -0.25, -1.45, -0.44, 0.58, -0.73, -0.01, -1.03, -0.27, -0.53, -0.6, -1.25, -0.99, -1.28, -0.95, 0.03, 0.22, -0.54, -0.81, -1.73, -0.34, -0.53, -0.49, -0.44, 0.41, -0.73, -0.42, 0.34, 0.45, -1.09], "report": "Means over 124 cells, each ± its standard error. Learned potentials melted, quenched and relaxed them, and r²SCAN relaxed their middles further.\nLeft out: 4 because the gap was under 0.2 eV.\nThreshold shift from the blank: −0.48 ± 0.06 V. Single cells scatter by 0.63 V, with quartiles of −0.96, −0.51 and −0.07 V.\nThat is a dipole of −0.18 ± 0.02 D for each added cation, counted positive where the hafnia's side is positive.\nFrom the stack with no layer, the shift would be −0.22 ± 0.06 V. The check against measurements didn't settle which zero is better.\nFormal ionic charges on the same atoms, with no electronic screening, would give −2.71 ± 0.39 V from the blank.\nIn 4 of the cells, HSE06 at fixed atoms moves the shift by −0.02 ± 0.02 V. That isn't included.\nNo measured shift was compared for Ce.\nCe: effective coordination number 5.1, with Ce–O bonds of 2.23 Å. Of its oxygens, 39% also bind Si and 57% Hf. Its depths have a standard deviation of 2.2 Å.\nAgainst the stack with no layer, Si–O–Si bridges change by −3.3 ± 0.2 a cell, and oxygens on just one Si by +6.8 ± 0.4. Against the blank, whose HfO₂ itself opens about two bridges, they change by −1.2 ± 0.2 and +2.7 ± 0.4.\nThickness added to the stack with no layer: +2.98 ± 0.02 Å. The melt was held 3.00 Å taller, by an assumed 41.3 Å³ for each added cation with its oxygen, so this thickness mostly repeats an input.\nGap of the whole slab: 2.71 ± 0.04 eV, against 5.09 in the blank. It is r²SCAN's mean of 1.27 eV, plus the 1.44 eV that HSE06 adds in 4 of the cells.\nIn r²SCAN the highest filled state lies 93% on O, with 52% in the two unmelted outer layers. In r²SCAN the lowest empty state lies 96% on Ce, with 0% in the two unmelted outer layers. A state's shares are as our DFT code divides it among the atoms, and another division would give other shares.\nEnergy to take in a cation from CeO₂ (space group 225, relaxed in r²SCAN in VASP): +0.51 ± 0.04 eV. It includes what the fast quench leaves in the glass.\nr²SCAN's root mean square force on the melted atoms was 0.29 eV/Å before it relaxed them. The largest force left in a cell has a median of 0.11 eV/Å, and is at most 1.49.", "run_times": ["melt and quench of 2 cells with the learned potential PET-MAD, 64 runs (168 atoms): 2,114 to 5,692 s each on 4 vCPUs (AMD EPYC, Intel Xeon).", "r²SCAN relaxation in our DFT code, 128 runs (168 atoms): 595 to 18,327 s each on 16 vCPUs (AMD EPYC, Intel Xeon).", "HSE06 single point in our DFT code, 4 runs (168 atoms): 548 to 1,435 s each on 16 vCPUs (AMD EPYC, Intel Xeon)."]}